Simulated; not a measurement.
{"formula": "Nb2VW", "space_group": "P4/mmm", "property": "electric field gradients and quadrupole couplings", "method": {"name": "r²SCAN", "program": "dft", "known_error": "In our tests on 74 crystals, none a known magnet or with a U, 83 quadrupole couplings lay typically 10% from the measured ones, but small ones can be far off, and in four salts with nearly degenerate d orbitals Fe's Mössbauer splittings were mostly 1.6 to 3 times too large."}, "notes": ["The gradients are for atoms at rest. Vzz is the tensor's principal value of largest size. A coupling is the size of eQVzz/h, for the isotope's tabulated quadrupole moment Q (Stone, IAEA, INDC(NDS)-0833, 2021).", "Spin–orbit coupling is left out, which can move the gradients at and beside W. In our tests it moved some heavy elements' by next to nothing, and Bi's in Bi₂Se₃ by over half.", "We haven't compared a gradient at W with measurement, so the known error doesn't cover it.", "The remaining notes are on the crystal's structure and ground state.", "r²SCAN can give a metal moments that are too large, or that the real one lacks, and can choose the wrong order."], "caution": "Some of these results are doubtful; see the notes after them.", "structure": {"cell": {"a": 4.542, "c": 3.21}, "sites": [["Nb", "2e", 0, 0.5, 0.5], ["V", "1a", 0, 0, 0], ["W", "1c", 0.5, 0.5, 0]], "relaxed_in": "r²SCAN", "starting_structure": "a calculated one from the Alexandria database"}, "values": {"sites": {"Nb": {"Vzz_1e21_V_per_m2": -5.91, "asymmetry": 0.49, "Vzz_axis": "at right angles to c", "isotope": "93Nb", "quadrupole_coupling_size_MHz": 45.7, "highest_NQR_line_MHz": 7.47}, "V": {"Vzz_1e21_V_per_m2": 0.63, "asymmetry": 0.08, "isotope": "51V", "quadrupole_coupling_size_MHz": 0.791, "highest_NQR_line_MHz": 0.169}, "W": {"Vzz_1e21_V_per_m2": -3.83, "asymmetry": 0.65}}}, "ground_state": {"method": "r²SCAN", "program": "dft", "energy_above_hull_meV_per_atom": 58, "magnetic_order": "antiferromagnetic"}, "notes_on_the_results": {"notes": ["By Löwdin's projections, Nb's d orbitals hold 4.41 electrons, and dxy + dx²−y² − (dxz + dyz)/2 − dz² is −0.04, with z along the axis of Vzz. These counts move charge from anions to cations, so they compare only between sites with like neighbours, and to about 0.03 electron. A positive imbalance makes Vzz more positive, but uneven p orbitals, which aren't counted, often outweigh it.", "At V and W, a coarser mesh of k-points may change the gradient by up to a quarter, or by 0.04 × 10²¹ V/m² where it is small.", "The gradients are those of the magnetic state, whose order, uneven filling of the orbitals or slight distortion can give a site a gradient or an asymmetry that the structure's symmetry forbids. Where it makes a site's atoms differ, the largest is given. Vzz runs from −5.91 to −4.75 at Nb. An NQR line leaves out the hyperfine field of that order, which would split it."]}, "run_times": {"this_property": ["r²SCAN single point with electric field gradients, 2 runs (16 atoms, spin-polarised): 53 s (336 k-points) and 1.8 min (686 k-points) on 16 vCPUs (Intel Xeon).", "r²SCAN single point (16 atoms, 864 k-points, spin-polarised): 2.2 min on 16 vCPUs (Intel Xeon).", "Together these used 78 vCPU-minutes."]}}